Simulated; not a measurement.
{"conductor": "Ru (hcp)", "space_group": "P6_3/mmc (194)", "shape": "a free-standing wire along [0001]", "atoms_in_the_bare_cut's_repeat": "Ru16", "nominal_diameter_nm_at_r²SCAN's_lattice": 0.8, "series": ["The wires of Ru (hcp) along [0001]", "Conductors' bare wires of about 0.8 nm in diameter"], "about": "The ballistic conductance counts the channels that are open along the current, with the atoms at rest. It's the most that this perfect periodic structure could pass, with ideal contacts, and isn't a resistivity: a real line conducts far less once it's longer than a mean free path, and roughness can scatter its surface's states most.", "method": "Plane-wave PAW DFT in VASP, in r²SCAN, PBEsol and RPBE, at 450 eV, with the datasets Ru_pv, about 11 Å of vacuum and no dipole correction. The structure is r²SCAN's, and in PBEsol and RPBE it's scaled evenly to that method's own bulk volume, without being relaxed again. The self-consistent run, which gives the work function, has a Gaussian smearing of 0.06 eV, and k-points that span 60 Å or more. In its fixed potential we took the bands and their slopes at 45 k-points in r²SCAN, on a mesh that is 3 times as fine near the Fermi level. Our own script then continued each level linearly across its cell of that mesh, found the chemical potential at 300 K, and averaged the number of open channels over the electrons' energies. The bulk's values are calculated likewise, along the same direction. The nominal diameter and cross-section are those of a cylinder that holds the conductor's atoms at the bulk's mean volume for an atom. The excess energy is at 0 K, over as much of the bulk crystal as its atoms make. 1 fΩ m² is 10⁻¹⁵ Ω m², and one quantum is 77.5 µS.", "structure_found_by": "Of the round cuts of about this diameter through the crystal, we took the one that breaks the fewest bonds for its girth, by a count of bonds and not by DFT. It keeps r²SCAN's bulk lattice along its axis, in the shortest repeat. PBEsol relaxed all its atoms, both as cut and from a shaken start with no symmetry. The shaken one ended no lower, to within 6 meV, so r²SCAN then relaxed the other. Longer repeats and other packings weren't searched, so it needn't be the lowest form, and a real wire might reconstruct or break up. r²SCAN's relaxation has 0.1 eV of smearing, and k-points that span 40 Å or more. With those it also tried a start with parallel moments and one with mixed signs. The cell is 0.549 eV lower with moments, so it was relaxed again with them, and the other methods start from those. Each method's final run also started from larger moments, whose state is taken, with no further relaxation, if it's over 3 meV lower. r²SCAN was also searched again with its final run's settings, from parallel and mixed moments, and the lowest settled state is taken if it's over 3 meV lower, in that method alone and with no further relaxation. Another magnetic order may be lower still.", "tests": "Our sums gave free electrons' exact conductance within 1% in one, two and three dimensions, but they can miscount at a node or a small gap, usually upwards, unless the mesh there is very fine. Several metals' bulk conductances are within about 1% of those that a second code, our DFT code, gave by another method, and CoSi's and CuAl2's within 3%. A finer mesh moved most tested bulks' by at most about 1%. In six wires, of Cu, Ru, Mo, NiAl, CoSi and NbAs, a cutoff of 600 eV, 5 Å more vacuum or denser k-points in the self-consistent run moved r²SCAN's conductance by at most 1.3%, its excess energy by 0.2% and its work function by 0.09 eV (2%). Two other settings matter more. ", "lab_check": "The conductance hasn't been checked against measurements. The work functions missed our check, on 24 clean faces of ten elements, in films of 1.5 nm or more, against Derry, Kern and Worth's recommended values (as arXiv:1902.07811 quotes them). On average r²SCAN's were 0.28 eV (5.9%) off, PBEsol's 0.20 eV (4.2%) and RPBE's 0.41 eV (8.7%), mostly too low, where our mark was 5%. Their changes between faces were 38 to 43% off, against a mark of 35%, though about 89% had the right sign.", "doubts": ["Some of these results are doubtful; see the notes after them."], "results": {"r²SCAN": {"ballistic_conductance_along": {"[0001]": {"in_quanta_of_2e2_over_h": 3.38, "per_area_of_the_cross_section_per_fOhm_m2": 0.514, "the_bulk's_per_fOhm_m2": 1.68, "over_the_bulk's": 0.306, "quanta_with_the_chemical_potential_shifted_by_eV": {"-0.2": 5.55, "-0.1": 5.01, "+0.1": 2.6, "+0.2": 4.57}, "percent_in_the_up_spin": 50, "conductivity_over_the_bulk's_if_all_states_had_one_lifetime": 0.117}}, "density_of_states_at_the_chemical_potential_per_eV_and_atom_of_the_conductor": 0.606, "the_bulk's_density_of_states": 0.771, "work_function_eV": 4.37, "excess_energy_eV_per_atom": 1.461, "excess_energy_per_nominal_surface_J_m2": 3.47, "moments_in_the_atoms'_spheres_muB": {"least": -1.53, "most": 1.53, "sum": 0.0}}, "PBEsol": {"lengths_scaled_by": 0.9942, "ballistic_conductance_along": {"[0001]": {"in_quanta_of_2e2_over_h": 5.84, "per_area_of_the_cross_section_per_fOhm_m2": 0.901, "the_bulk's_per_fOhm_m2": 1.69, "over_the_bulk's": 0.532, "quanta_with_the_chemical_potential_shifted_by_eV": {"-0.2": 6.26, "-0.1": 7.12, "+0.1": 5.56, "+0.2": 7.24}, "percent_in_the_up_spin": 50, "conductivity_over_the_bulk's_if_all_states_had_one_lifetime": 0.191}}, "density_of_states_at_the_chemical_potential_per_eV_and_atom_of_the_conductor": 1.71, "the_bulk's_density_of_states": 0.777, "work_function_eV": 4.56, "excess_energy_eV_per_atom": 1.601, "excess_energy_per_nominal_surface_J_m2": 3.85, "moments_in_the_atoms'_spheres_muB": {"least": -0.77, "most": 0.77, "sum": 0.0}}, "RPBE": {"lengths_scaled_by": 1.0099, "ballistic_conductance_along": {"[0001]": {"in_quanta_of_2e2_over_h": 4.68, "per_area_of_the_cross_section_per_fOhm_m2": 0.699, "the_bulk's_per_fOhm_m2": 1.65, "over_the_bulk's": 0.424, "quanta_with_the_chemical_potential_shifted_by_eV": {"-0.2": 6.76, "-0.1": 6.5, "+0.1": 3.98, "+0.2": 5.29}, "percent_in_the_up_spin": 50, "conductivity_over_the_bulk's_if_all_states_had_one_lifetime": 0.125}}, "density_of_states_at_the_chemical_potential_per_eV_and_atom_of_the_conductor": 1.5, "the_bulk's_density_of_states": 0.845, "work_function_eV": 4.29, "excess_energy_eV_per_atom": 1.31, "excess_energy_per_nominal_surface_J_m2": 3.05, "moments_in_the_atoms'_spheres_muB": {"least": -1.08, "most": 1.08, "sum": 0.0}}, "PBEsol+SOC": {"no_result": "It's magnetic in PBEsol, and we added spin–orbit coupling only where there are no moments."}}, "agreement_on_the_conductance_per_area": {"[0001]": {"range_across_methods_as_percent_of_their_mean": 55, "it_is": "below the bulk's in every method"}}, "inside_the_wire": {"about": "In r²SCAN. The shares of the conductance along [0001] weigh each state by its projections on the atoms' spheres, which favour d orbitals.", "a_bond_joins_atoms_of_the_ideal_cut_within_A": 3.17, "percent_of_the_bulk's_bonds_lost": 31, "mean_change_in_a_bond's_length_percent": -2.1, "widest_distance_across_between_nuclei_A": 7.6, "percent_of_atoms_that_lost_a_bond": 88, "percent_of_the_conductance_on_those": 85}, "structure_in_r²SCAN": {"repeat_A": [[4.2646, 0.0, 0.0]], "currents'_directions": {"[0001]": [1.0, 0.0, 0.0]}, "atoms_A": [["Ru", 1.066, 4.027, 7.772], ["Ru", 3.198, 5.373, 8.509], ["Ru", 3.198, 3.978, 6.198], ["Ru", 1.066, 6.757, 7.783], ["Ru", 1.066, 5.422, 10.083], ["Ru", 3.198, 2.643, 8.499], ["Ru", 1.066, 5.346, 5.538], ["Ru", 3.198, 6.631, 6.249], ["Ru", 1.066, 2.769, 10.033], ["Ru", 3.198, 4.054, 10.743], ["Ru", 1.066, 2.76, 5.502], ["Ru", 3.198, 7.935, 8.52], ["Ru", 3.198, 6.64, 10.779], ["Ru", 1.066, 1.465, 7.761], ["Ru", 1.066, 7.992, 10.048], ["Ru", 3.198, 1.407, 6.233]], "their_moments_muB": [0.24, -0.24, 0.0, -0.16, 0.0, 0.16, -1.16, -1.05, 1.05, 1.16, 1.38, -1.15, -1.38, 1.15, -1.53, 1.53]}, "notes_on_the_results": {"doubts": ["It has moments in r²SCAN, unlike the bulk in these runs. r²SCAN tends to overestimate a metal's moments, so they may be too large or spurious."]}, "run_times": ["r²SCAN relaxation of a bulk crystal, in VASP, 2 runs (2 atoms): 24 to 67 s each on 16 vCPUs (AMD EPYC).", "r²SCAN bands of a bulk crystal, in VASP (2 atoms): 178 s on 16 vCPUs (AMD EPYC).", "PBEsol relaxation of a bulk crystal, in VASP, 2 runs (2 atoms): 9 to 29 s each on 16 vCPUs (AMD EPYC).", "PBEsol bands of a bulk crystal, in VASP (2 atoms): 74 s on 16 vCPUs (AMD EPYC).", "RPBE relaxation of a bulk crystal, in VASP, 2 runs (2 atoms): 18 to 44 s each on 16 vCPUs (AMD EPYC, Intel Xeon).", "RPBE bands of a bulk crystal, in VASP (2 atoms): 67 s on 16 vCPUs (AMD EPYC).", "PBEsol bands with spin–orbit coupling of a bulk crystal, in VASP (2 atoms): 340 s on 16 vCPUs (AMD EPYC).", "PBEsol relaxation of a wire, in VASP, 2 runs (16 atoms): 222 to 547 s each on 32 vCPUs (AMD EPYC).", "r²SCAN relaxation of a wire, in VASP, 2 runs (16 atoms): 389 to 595 s each on 32 vCPUs (AMD EPYC).", "r²SCAN single point of a wire, in VASP, 5 runs (16 atoms): 316 to 2,683 s each on 32 vCPUs (AMD EPYC, Intel Xeon).", "r²SCAN relaxation of a wire, in VASP, which ended unfinished (16 atoms): 1,489 s on 32 vCPUs (AMD EPYC).", "r²SCAN bands of a wire, in VASP (16 atoms): 3,184 s on 32 vCPUs (AMD EPYC).", "r²SCAN single point of a bulk crystal, in VASP (2 atoms): 27 s on 16 vCPUs (AMD EPYC).", "PBEsol bands of a wire, in VASP (16 atoms): 1,129 s on 32 vCPUs (Intel Xeon).", "PBEsol single point of a wire, in VASP (16 atoms): 402 s on 32 vCPUs (AMD EPYC).", "PBEsol single point of a bulk crystal, in VASP (2 atoms): 78 s on 16 vCPUs (AMD EPYC).", "RPBE bands of a wire, in VASP (16 atoms): 1,773 s on 32 vCPUs (AMD EPYC).", "RPBE single point of a wire, in VASP (16 atoms): 276 s on 32 vCPUs (AMD EPYC).", "RPBE single point of a bulk crystal, in VASP (2 atoms): 18 s on 16 vCPUs (AMD EPYC)."]}